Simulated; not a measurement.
{"formula": "CaVSi2O6", "space_group": "C2/c", "property": "Bader charges", "method": {"name": "r²SCAN+U (U = 1 eV on V), with Bader's analysis of the density", "program": "our DFT code", "known_error": "In our tests on over 100 crystals, our DFT code's and VASP's mean charges of an element differed by 0.01 e in the median, and by about 0.3 e at most, in perchlorates, where our DFT code's match a calculation with all the electrons."}, "notes": ["Sites are numbered by element in the order of the structure's list, and are given only where an element's atoms differ by 0.05 e or more.", "A Bader charge is not an oxidation state: in a salt it's usually smaller, and in an alloy it also counts how the atoms share the space.", "Our own script averages the atoms' charges, and gives any maximum of the density on a bond between two like atoms of a non-metal or metalloid to those atoms.", "The remaining notes are on the crystal's structure and ground state.", "In our tests on oxides, the gap in r²SCAN with a U missed measured ones by 0.5 eV on average, and was about as often too wide as too narrow.", "r²SCAN+U can choose the wrong magnetic order, or give one to a crystal that really has none."], "structure": {"cell": {"a": 9.926, "b": 9.01, "c": 5.236, "beta": 104.89}, "sites": [["Ca", "4e", 0, 0.2005, 0.25], ["V", "4e", 0, 0.5881, 0.25], ["Si", "8f", 0.2109, 0.0933, 0.7666], ["O", "8f", 0.1218, 0.4082, 0.1519], ["O", "8f", 0.1364, 0.2472, 0.6746], ["O", "8f", 0.1496, 0.02, 0.0068]], "relaxed_in": "r²SCAN+U (U = 1 eV on V)", "starting_structure": "a calculated one from the Materials Project"}, "values": {"mean_charges_e": {"Ca": 1.63, "V": 1.56, "Si": 3.32, "O": -1.64}, "charges_of_unlike_sites_e": {"O1": -1.61, "O2": -1.61, "O3": -1.7}, "mean_basin_volumes_Å3": {"Ca": 11.7, "V": 9.8, "Si": 2.8, "O": 14.3}}, "ground_state": {"method": "r²SCAN+U", "program": "our DFT code", "energy_above_hull_meV_per_atom": 0, "magnetic_order": "antiferromagnetic"}, "run_times": {"this_property": ["Our DFT code, r²SCAN+U single point with Bader charges (20 atoms, 180 k-points, spin-polarised): 40 s on 16 vCPUs (AMD EPYC)."]}}